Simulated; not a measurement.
{"formula": "KSrFe2I8", "space_group": "P1", "property": "electric field gradients and quadrupole couplings", "method": {"name": "r²SCAN+U+rVV10 (U = 2.5 eV on Fe)", "program": "dft", "known_error": "In our tests on 74 crystals, none a known magnet or with a U, 83 quadrupole couplings lay typically 10% from the measured ones, but small ones can be far off, and in four salts with nearly degenerate d orbitals Fe's Mössbauer splittings were mostly 1.6 to 3 times too large."}, "notes": ["The gradients are for atoms at rest. Vzz is the tensor's principal value of largest size. A coupling is the size of eQVzz/h, for the isotope's tabulated quadrupole moment Q (Stone, IAEA, INDC(NDS)-0833, 2021). A site's number counts its element's sites in the structure's order.", "Spin–orbit coupling is left out, which can move the gradients at and beside I. In our tests it moved some heavy elements' by next to nothing, and Bi's in Bi₂Se₃ by over half.", "The gradients are those of the magnetic state, whose order, uneven filling of the orbitals or slight distortion can give a site a gradient or an asymmetry that the structure's symmetry forbids. Where it makes a site's atoms differ, the largest is given. An NQR line leaves out the hyperfine field of that order, which would split it.", "The remaining notes are on the crystal's structure and ground state.", "In our tests on five chlorides and bromides, the gap in r²SCAN with a U was up to 1.5 eV too narrow.", "With spin–orbit coupling a gap in r²SCAN+U+rVV10 is usually too narrow, so it needn't be nearer the real one than the gap without.", "r²SCAN+U+rVV10 can choose the wrong magnetic order, or give one to a crystal that really has none.", "With a U, an order of the d orbitals can distort a crystal far more than it really does."], "caution": "Some of these results are doubtful; see the notes after them.", "values": {"sites": {"K": {"Vzz_1e21_V_per_m2": -0.93, "asymmetry": 0.96, "isotope": "39K", "quadrupole_coupling_size_MHz": 1.36, "highest_NQR_line_MHz": 0.776}, "Sr": {"Vzz_1e21_V_per_m2": -3.01, "asymmetry": 0.59, "isotope": "87Sr", "quadrupole_coupling_size_MHz": 22.2, "highest_NQR_line_MHz": 3.59}, "Fe1": {"Vzz_1e21_V_per_m2": 19.4, "asymmetry": 0.2}, "Fe2": {"Vzz_1e21_V_per_m2": 14.7, "asymmetry": 0.29}, "I1": {"Vzz_1e21_V_per_m2": 45.2, "asymmetry": 0.73, "Vzz_axis": "at 72° to its shortest bond (to Fe)", "isotope": "127I", "quadrupole_coupling_size_MHz": 752, "highest_NQR_line_MHz": 208}, "I2": {"Vzz_1e21_V_per_m2": 23.5, "asymmetry": 0.82, "Vzz_axis": "towards a neighbouring Fe", "isotope": "127I", "quadrupole_coupling_size_MHz": 390, "highest_NQR_line_MHz": 106}, "I3": {"Vzz_1e21_V_per_m2": 25.2, "asymmetry": 0.36, "Vzz_axis": "towards a neighbouring Fe", "isotope": "127I", "quadrupole_coupling_size_MHz": 419, "highest_NQR_line_MHz": 123}, "I4": {"Vzz_1e21_V_per_m2": 27.9, "asymmetry": 0.45, "Vzz_axis": "towards a neighbouring Fe", "isotope": "127I", "quadrupole_coupling_size_MHz": 464, "highest_NQR_line_MHz": 134}, "I5": {"Vzz_1e21_V_per_m2": 22.3, "asymmetry": 0.68, "Vzz_axis": "towards a neighbouring Fe", "isotope": "127I", "quadrupole_coupling_size_MHz": 372, "highest_NQR_line_MHz": 104}, "I6": {"Vzz_1e21_V_per_m2": 50.1, "asymmetry": 0.61, "Vzz_axis": "along a", "isotope": "127I", "quadrupole_coupling_size_MHz": 834, "highest_NQR_line_MHz": 235}, "I7": {"Vzz_1e21_V_per_m2": 28.4, "asymmetry": 0.32, "Vzz_axis": "towards a neighbouring Fe", "isotope": "127I", "quadrupole_coupling_size_MHz": 472, "highest_NQR_line_MHz": 139}, "I8": {"Vzz_1e21_V_per_m2": 28.6, "asymmetry": 0.03, "Vzz_axis": "towards a neighbouring Fe", "isotope": "127I", "quadrupole_coupling_size_MHz": 475, "highest_NQR_line_MHz": 143}}}, "structure": {"cell": {"a": 7.045, "b": 7.393, "c": 10.66, "alpha": 89.42, "beta": 87.33, "gamma": 61.87}, "sites": [["K", "1a", 0, 0, 0], ["Sr", "1a", 0.7924, 0.9873, 0.5768], ["Fe", "1a", 0.1795, 0.3862, 0.829], ["Fe", "1a", 0.4239, 0.6117, 0.3215], ["I", "1a", 0.0356, 0.4989, 0.0708], ["I", "1a", 0.0825, 0.9796, 0.3235], ["I", "1a", 0.2284, 0.6881, 0.7254], ["I", "1a", 0.3881, 0.3011, 0.417], ["I", "1a", 0.5284, 0.0214, 0.8481], ["I", "1a", 0.5346, 0.516, 0.0802], ["I", "1a", 0.7449, 0.6425, 0.4145], ["I", "1a", 0.8719, 0.3331, 0.7345]], "relaxed_in": "r²SCAN+U+rVV10 (U = 2.5 eV on Fe)", "starting_structure": "a calculated one from the Alexandria database"}, "ground_state": {"method": "r²SCAN+U+rVV10", "program": "dft", "energy_above_hull_meV_per_atom": 89, "magnetic_order": "antiferromagnetic", "kind_of_order_is_decided_in_this_method": false}, "notes_on_the_results": {"notes": ["By Löwdin's projections, I1's p orbital along the axis of Vzz holds 1.58 electrons, and the two across it 1.88 each on average; I6's p orbital along the axis of Vzz holds 1.55 electrons, and the two across it 1.87 each on average; I8's p orbital along the axis of Vzz holds 1.72 electrons, and the two across it 1.89 each on average. These counts move charge from anions to cations, so they compare only between sites with like neighbours, and to about 0.03 electron. In our tests such counts followed large changes of a gradient, but not always those of about 10%.", "Where the asymmetry is near 1, Vzz's sign and axis say little.", "The remaining notes are on the crystal's structure and ground state.", "The crystal's relaxation began in space group P-3 with 12 atoms in the primitive cell, and didn't keep that symmetry.", "The magnetic order is undecided, since a start with parallel spins from this structure ends lower.", "Relaxed from the crystal's structure, a start with parallel spins ends as low or lower, so the magnetic order is in doubt.", "The electrons with a U may settle in several states, and this is the lowest that a search found in this cell.", "The ground state's band edges weren't searched for again with spin–orbit coupling, so its gap with that may be too wide."]}, "run_times": {"this_property": ["r²SCAN+U+rVV10 single point with electric field gradients (24 atoms, 40 k-points, spin-polarised): 6.7 min on 16 vCPUs (Intel Xeon).", "r²SCAN+U+rVV10 single point (24 atoms, 40 k-points, spin-polarised): 11 min on 16 vCPUs (Intel Xeon).", "Together these used 4.8 vCPU-hours."]}}